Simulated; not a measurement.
{"formula": "ZnIn2Se4", "space_group": "I-4", "property": "infrared spectrum", "method": {"name": "r²SCAN+rVV10, from the harmonic vibrations at Γ and the Born charges, with the response to a field in r²SCAN", "program": "dft", "known_error": "In our tests of r²SCAN on 200 measured infrared and Raman lines of 41 crystals, half of the frequencies were within 1.6% and nine in ten within 7%, soft ones worst, but no intensity was compared with a measurement."}, "notes": ["By symmetry, the optical modes are 3A, seen in Raman spectra alone; and 5B + 5E, seen in both Raman and infrared spectra.", "Only a few kinds of bond are examined in naming a mode's motion, so it may also stretch others.", "The lines are at their harmonic, transverse frequencies. Stability away from Γ wasn't calculated. Intensities are areas, averaged over directions and for a mole of the formula as it's written. A relative one has the largest as 100, and is null where symmetry forbids the line. Brackets give the direction of the field that is absorbed. Only the main shares of the kinetic energy are given.", "The remaining notes are on the crystal's structure and ground state.", "The gap in r²SCAN+rVV10 is typically 20 to 30% too narrow, by our tests."], "structure": {"cell": {"a": 5.702, "c": 11.535}, "sites": [["Zn", "2a", 0, 0, 0], ["In", "2b", 0, 0, 0.5], ["In", "2c", 0, 0.5, 0.25], ["Se", "8g", 0.2153, 0.2635, 0.8685]], "relaxed_in": "r²SCAN+rVV10", "starting_structure": "a measured one from the Crystallography Open Database"}, "values": {"infrared_active_lines": 10, "strongest_line_cm-1": 201, "its_intensity_km_per_mol": 486, "total_intensity_km_per_mol": 1207, "highest_polar_longitudinal_frequency_cm-1": 239, "lines": [{"frequency_cm-1": 67, "symmetry": "E (⊥ c)", "relative_intensity": 2, "raman_active": true, "kinetic_energy": "In 47%, Se 43%"}, {"frequency_cm-1": 75, "symmetry": "B (∥ c)", "relative_intensity": 1, "raman_active": true, "kinetic_energy": "In 35%, Se 34%, Zn 31%"}, {"frequency_cm-1": 85, "symmetry": "E (⊥ c)", "relative_intensity": 1, "raman_active": true, "kinetic_energy": "Se 50%, In 26%, Zn 24%"}, {"frequency_cm-1": 100, "symmetry": "B (∥ c)", "relative_intensity": 9, "raman_active": true, "kinetic_energy": "In 52%, Se 48%"}, {"frequency_cm-1": 136, "symmetry": "A", "relative_intensity": null, "raman_active": true, "kinetic_energy": "Se 100%"}, {"frequency_cm-1": 180, "symmetry": "A", "relative_intensity": null, "raman_active": true, "kinetic_energy": "Se 100%"}, {"frequency_cm-1": 186, "symmetry": "E (⊥ c)", "relative_intensity": 52, "raman_active": true, "kinetic_energy": "Zn 53%, Se 38%", "motion": "stretches Zn–Se"}, {"frequency_cm-1": 192, "symmetry": "A", "relative_intensity": null, "raman_active": true, "kinetic_energy": "Se 100%", "motion": "stretches In–Se"}, {"frequency_cm-1": 199, "symmetry": "B (∥ c)", "relative_intensity": 25, "raman_active": true, "kinetic_energy": "Se 67%, In 32%", "motion": "stretches In–Se"}, {"frequency_cm-1": 201, "symmetry": "E (⊥ c)", "relative_intensity": 100, "raman_active": true, "kinetic_energy": "Se 54%, In 43%", "motion": "stretches In–Se"}, {"frequency_cm-1": 209, "symmetry": "B (∥ c)", "relative_intensity": 49, "raman_active": true, "kinetic_energy": "Zn 45%, Se 30%, In 25%", "motion": "stretches Zn–Se"}, {"frequency_cm-1": 212, "symmetry": "E (⊥ c)", "relative_intensity": 9, "raman_active": true, "kinetic_energy": "Se 63%, In 37%", "motion": "stretches In–Se"}, {"frequency_cm-1": 220, "symmetry": "B (∥ c)", "relative_intensity": 0, "raman_active": true, "kinetic_energy": "Se 69%, In 19%", "motion": "stretches In–Se and Zn–Se"}]}, "ground_state": {"method": "r²SCAN+rVV10", "program": "dft", "energy_above_hull_meV_per_atom": 0, "magnetic_order": "none"}, "notes_on_the_results": {"notes": ["The Born charges, as means over directions and each element's atoms, are 2.07 for Zn, 2.81 for In and −1.92 for Se. A line's dipole needn't follow from the mean Born charges, since their principal values run from −2.41 to −1.09 for Se."]}, "run_times": {"this_property": ["r²SCAN+rVV10 finite-difference Γ-point phonons with their ground state (7 atoms, 128 k-points): 55 s on 16 vCPUs (AMD EPYC).", "r²SCAN DFPT permittivity and Born charges with their ground state (7 atoms, 128 k-points, further k-points of its own for the field's response): 40 s on 16 vCPUs (AMD EPYC).", "Together these used 25 vCPU-minutes."]}}